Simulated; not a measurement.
{"formula": "Cs2Sb4S7", "space_group": "P2_1/c", "property": "refractive index and optical absorption", "method": {"name": "r²SCAN+rVV10 by independent particles, moved to HSE06's gap, without excitons, local fields, phonons or spin–orbit coupling", "program": "dft", "known_error": "In our tests on 54 crystals with direct gaps over 1.2 eV, it missed the refractive index measured below the gap by 3% on average, while Abbe numbers were about a quarter too high, and absorption near the edge was often only half the measured."}, "notes": ["If p, d or f levels of Sb form a band edge, spin–orbit coupling mixes them, which can brighten a weak or forbidden transition, though not one that parity forbids, and can shrink the spread between polarisations.", "The onsets share the error of HSE06's gap. In our tests on 150 semiconductors to which it gave 1 to 4 eV, HSE06 missed the measured gap by 0.3 eV on average, and was up to about 1 eV too narrow in ionic ones.", "The remaining notes are on the crystal's structure and ground state.", "The gap in r²SCAN+rVV10 is typically 20 to 30% too narrow, by our tests."], "caution": "The crystal's structure or ground state is in some doubt; see the notes after the results.", "values": {"refractive_index_at_long_wavelengths": 2.59, "electronic_permittivity": 6.73, "refractive_index_at_589_nm": 2.93, "refractive_index_at_589_nm_by_polarisation": {"at 10° from a": 2.56, "along b": 3.09, "nearly perpendicular to the ab plane": 3.12}, "birefringence_at_long_wavelengths": 0.365, "birefringence_at_589_nm": 0.561, "abbe_number": null, "onset_of_direct_absorption_at_1_per_μm_eV": 2.49, "onset_above_band_gap_eV": 0.22, "onset_of_direct_absorption_at_10_per_μm_eV": 2.72, "direct_absorption_at_589_nm_per_μm": 0, "efficiency_of_an_ideal_solar_cell_0.5_μm_thick_by_direct_absorption_percent": 11.8}, "structure": {"cell": {"a": 11.082, "b": 12.292, "c": 11.681, "beta": 99.72}, "sites": [["Cs", "4e", 0.0242, 0.0715, 0.1676], ["Cs", "4e", 0.4584, 0.5471, 0.8093], ["Sb", "4e", 0.1438, 0.1475, 0.5906], ["Sb", "4e", 0.1967, 0.6427, 0.0493], ["Sb", "4e", 0.2976, 0.1395, 0.9483], ["Sb", "4e", 0.3662, 0.6598, 0.4201], ["S", "4e", 0.0932, 0.2037, 0.8953], ["S", "4e", 0.1999, 0.0286, 0.4382], ["S", "4e", 0.2008, 0.7264, 0.8325], ["S", "4e", 0.241, 0.504, 0.2268], ["S", "4e", 0.2626, 0.538, 0.5415], ["S", "4e", 0.3241, 0.2341, 0.1436], ["S", "4e", 0.4127, 0.705, 0.0843]], "relaxed_in": "r²SCAN+rVV10", "starting_structure": "a calculated one from the Materials Project"}, "ground_state": {"method": "r²SCAN+rVV10", "program": "dft", "energy_above_hull_meV_per_atom": 0, "magnetic_order": "none"}, "notes_on_the_results": {"notes": ["Every transition is moved up by 0.47 eV, which makes the least direct gap 2.28 eV, as in HSE06. That is also its band gap, to within 0.02 eV.", "The transition across r²SCAN+rVV10's least direct gap, at Γ, is weak: its Kane energy 2|p|²/m is 0.04 eV, as a mean over polarisations. The first transition at that point whose mean Kane energy is 1 eV or more lies 0.17 eV higher.", "Some polarisation reaches 1 per μm at 2.47 eV, and at 2.64 eV all of them do, a spread of 0.17 eV. The first polarisation lies nearly perpendicular to the ab plane and the last at 5° from a, 87° apart.", "Up to 9 eV, the mean ε₂, smoothed by 0.1 eV, has peaks of 7.4 at 3.2 eV and 8.0 at 4.7 eV.", "The mean index rises by 0.5187 from 656 to 486 nm, for an Abbe number of 3.7, which doesn't count, since the crystal absorbs at or near those wavelengths.", "Sunlight (AM1.5G) offers 9.4 mA/cm² above the band gap of 2.27 eV, of which a film 500 nm thick on a mirror, with no reflection at its front, absorbs 6.5. With only the radiative loss of a perfect absorber with that gap, a film's efficiency would be 11.8%.", "The remaining notes are on the crystal's structure and ground state.", "Learned potentials relaxed some other structures of this formula and put them higher, and DFT didn't calculate them, so one may still be lower."]}, "run_times": {"this_property": ["HSE06 single point with band energies (52 atoms, 4 k-points, bands at 7 k-points): 89 s on 32 vCPUs (Intel Xeon).", "r²SCAN+rVV10 single point with independent-particle optics (52 atoms, 12 k-points, 512 bands, k·p interpolation between the k-points): 6.0 min on 16 vCPUs (Intel Xeon).", "r²SCAN+rVV10 single point with independent-particle optics (52 atoms, 12 k-points, 1 k-point for the optics, 97 empty bands): 46 s on 16 vCPUs (AMD EPYC).", "Together these used 2.6 vCPU-hours."]}}